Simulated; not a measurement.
{"material": "V₃Ge on GaP(001)", "family": "metallic compounds on III–V and II–VI semiconductors", "design": {"semiconductor": "GaP", "face": "(001)", "contact": "V3Ge"}, "name": "V₃Ge on GaP(001)", "semiconductor": "GaP", "semiconductor_face": "(001)", "contact": "V3Ge", "contact_structure": "relaxed from COD 1538974", "contact_space_group": "Pm-3n", "spin": "none, so any magnetic order is left out", "terminating_element": null, "segregated_element": null, "method": "Periodic cells of alternating semiconductor and contact, each with two interfaces and its own orientation of the contact, which takes the strain. The learned potential PET-MAD chose each cell's endings and arrangement. Our DFT code then relaxed all but the semiconductor's middle in r²SCAN (PAW, 480 eV). A barrier joins r²SCAN's Fermi level to the bulk's HSE06 band edges through the electrostatic potential in that middle, with spin–orbit coupling in the valence edge. It and the interface energy are means of the cell's two interfaces. The interface energy is against the bulk semiconductor and the strained contact, whose strain energy is the learned potential's, at the chemical potentials given, and against the pure element for any added atoms. A relaxation has settled once its forces are under 0.12 eV/Å and the next step promises under 0.03 eV, or once they are under 0.35 eV/Å and two steps have gained under 0.03 eV.", "check_against_measurements": {"summary": "This method failed its comparison with measurements on such contacts. Against 47 published barriers of cleanly laid contacts on III–V crystals, nearly all pure metals and two on an antimony-covered face, it was 0.30 eV off (root mean square), and 0.19 eV too low on average. The difference between two contacts on one crystal was 0.22 eV off, which is worse than the 0.17 eV of predicting none, though the difference between two semiconductors under one metal did beat that. These compounds, the ordered alloys and interface energies are unchecked. So these values are this method's, and aren't known to be a real contact's.", "properties": {}}, "notes": ["with one cell, the barrier is that of the arrangement found, and another search could give a different one", "every interface is clean and at 0 K; the search lets the outer 3 to 4 Å of each crystal mix, which for a reactive metal can take up most or all of the contact, as that may be only 11 Å thick", "the search is short and can miss the lowest arrangement, and the barriers have no image lowering or band bending", "the k-mesh is shifted to leave out the zone's centre, so states at a band's very edge aren't sampled; a negative barrier means that the Fermi level lies in the band, and its size is rough", "VASP supplied the band edges' small steps from the k-mesh to the true extrema, and the spin–orbit shift"], "caution": "Some of these results are doubtful; see the notes after them.", "electron_barrier_eV": 1.33, "hole_barrier_eV": 0.91, "hse06_band_gap_eV": 2.23, "interface_energy_J_per_m2": 0.01, "values_are": "means over the cells", "cells_without_a_result": 0, "barrier_standard_error_eV": 0.14, "barrier_standard_error_is": "from the 0.14 eV by which such a contact's cells usually scatter", "chemical_potentials_against_the_elements_eV": {"Ga": -0.53, "P": -0.53, "V": -0.26, "Ge": -0.77}, "cells": [{"contact_face": "(110)", "contact_strains_percent": [-0.3, -6.0], "area_angstrom2": 89.1, "formula": "Ga47Ge18P55V74", "electron_barrier_eV": 1.33, "hole_barrier_eV": 0.91, "interface_energy_J_per_m2": 0.01, "k_mesh": [4, 2, 1], "largest_force_eV_per_angstrom": 0.116, "relaxation_settled": true, "thickest_mixed_layer_angstrom": 1.4, "contact_atoms": 92, "contact_atoms_over_3.6_angstrom_from_the_semiconductors": 54, "structure_from_the_learned_potential": {"lattice_angstrom": [[7.707, 0.0, 0.0], [0.0, 11.561, 0.0], [2.641, -4.747, 36.013]], "species": ["Ge", "Ge", "Ge", "Ge", "Ge", "Ge", "V", "V", "V", "V", "V", "V", "V", "V", "V", "V", "V", "V", "V", "V", "V", "V", "V", "V", "P", "P", "P", "P", "P", "P", "P", "V", "Ga", "Ga", "Ga", "Ga", "Ga", "Ga", "P", "P", "P", "P", "P", "P", "Ga", "Ga", "Ga", "Ga", "Ga", "Ga", "P", "P", "P", "P", "P", "P", "Ga", "Ga", "Ga", "Ga", "Ga", "Ga", "P", "P", "P", "P", "P", "P", "Ga", "Ga", "Ga", "Ga", "Ga", "Ga", "P", "P", "P", "P", "P", "P", "Ga", "Ga", "Ga", "Ga", "Ga", "Ga", "P", "P", "P", "P", "P", "P", "Ga", "Ga", "Ga", "Ga", "Ga", "Ga", "P", "P", "P", "P", "P", "P", "Ga", "Ga", "Ga", "Ga", "Ga", "Ga", "P", "P", "P", "P", "P", "P", "Ga", "Ga", "Ga", "Ga", "Ga", "V", "P", "P", "P", "P", "P", "P", "V", "V", "V", "V", "V", "V", "V", "V", "V", "V", "V", "V", "V", "V", "V", "V", "V", "V", "Ge", "Ge", "Ge", "Ge", "Ge", "Ge", "V", "V", "V", "V", "V", "V", "V", "V", "V", "V", "V", "V", "V", "V", "V", "V", "V", "V", "Ge", "Ge", "Ge", "Ge", "Ge", "Ge", "V", "V", "V", "V", "V", "V", "V", "V", "V", "V", "V", "V", "V", "V", "V", "V", "V", "V"], "cartesian_positions_angstrom": [[1.813, 1.726, -14.089], [5.685, 1.76, -14.076], [6.965, 5.605, -14.014], [4.377, 9.413, -14.0], [3.138, 5.631, -14.001], [0.563, 9.474, -14.002], [3.69, 3.18, -13.305], [6.273, 10.898, -13.234], [3.799, 0.298, -13.242], [1.227, 4.159, -13.227], [6.381, 8.029, -13.177], [1.148, 7.049, -13.144], [6.322, 3.672, -12.375], [1.214, 11.41, -12.355], [7.611, 1.766, -12.379], [3.767, 7.507, -12.214], [2.475, 9.49, -12.239], [5.077, 5.579, -12.213], [2.509, 5.121, -11.393], [5.104, 1.342, -11.37], [2.386, 2.135, -11.372], [5.001, 9.9, -11.317], [-0.038, 9.185, -11.219], [7.609, 6.005, -11.124], [4.311, 3.534, -11.092], [6.928, 11.456, -11.034], [0.566, 3.654, -10.997], [5.831, 7.644, -10.964], [3.201, 11.451, -10.972], [1.72, 7.59, -10.958], [4.002, 6.166, -9.977], [3.66, 8.461, -9.803], [1.196, 9.676, -8.89], [5.607, 1.823, -8.919], [6.099, 9.65, -8.866], [6.172, 5.73, -8.87], [1.42, 5.737, -8.881], [1.996, 1.972, -8.888], [2.001, 7.727, -7.609], [5.81, 7.691, -7.493], [1.851, 11.565, -7.543], [5.789, 3.776, -7.544], [5.807, 11.537, -7.445], [1.885, 3.858, -7.46], [3.821, -0.026, -6.16], [3.859, 3.866, -6.15], [3.877, 7.706, -6.13], [-0.001, 0.021, -6.092], [-0.028, 3.829, -6.115], [0.046, 7.732, -6.141], [3.854, 1.927, -4.769], [3.854, 5.781, -4.769], [3.854, 9.634, -4.769], [0.0, 1.927, -4.769], [0.0, 5.781, -4.769], [0.0, 9.634, -4.769], [5.781, 9.634, -3.406], [5.781, 1.927, -3.406], [5.781, 5.781, -3.406], [1.927, 9.634, -3.406], [1.927, 1.927, -3.406], [1.927, 5.781, -3.406], [5.781, 0.0, -2.044], [5.781, 3.854, -2.044], [5.781, 7.708, -2.044], [1.927, 0.0, -2.044], [1.927, 3.854, -2.044], [1.927, 7.708, -2.044], [0.0, 7.708, -0.681], [0.0, 0.0, -0.681], [0.0, 3.854, -0.681], [3.854, 7.708, -0.681], [3.854, 0.0, -0.681], [3.854, 3.854, -0.681], [0.0, 9.634, 0.681], [0.0, 1.927, 0.681], [0.0, 5.781, 0.681], [3.854, 9.634, 0.681], [3.854, 1.927, 0.681], [3.854, 5.781, 0.681], [1.927, 5.781, 2.044], [1.927, 9.634, 2.044], [1.927, 1.927, 2.044], [5.781, 5.781, 2.044], [5.781, 9.634, 2.044], [5.781, 1.927, 2.044], [1.927, 7.708, 3.406], [1.927, 0.0, 3.406], [1.927, 3.854, 3.406], [5.781, 7.708, 3.406], [5.781, 0.0, 3.406], [5.781, 3.854, 3.406], [3.854, 3.854, 4.769], [3.854, 7.708, 4.769], [3.854, 0.0, 4.769], [7.708, 3.854, 4.769], [7.708, 7.708, 4.769], [7.708, 0.0, 4.769], [3.886, 5.8, 6.113], [3.829, 9.614, 6.206], [3.826, 1.924, 6.113], [7.739, 5.786, 6.064], [7.7, 9.639, 6.202], [7.687, 1.912, 6.103], [5.759, 1.933, 7.44], [1.934, 5.83, 7.427], [1.891, 1.916, 7.458], [5.851, 5.831, 7.427], [5.762, 9.517, 7.596], [1.907, 9.536, 7.64], [5.917, 3.874, 8.731], [1.979, 3.863, 8.742], [5.668, 0.04, 8.866], [1.957, 0.065, 8.937], [1.747, 7.582, 9.012], [5.923, 7.588, 9.009], [3.954, 4.316, 9.901], [3.836, 7.016, 10.026], [0.145, 4.539, 10.04], [7.62, 0.288, 10.081], [3.872, 0.438, 10.437], [7.681, 7.092, 10.792], [4.49, 2.884, 11.915], [0.594, 2.746, 11.925], [1.934, 6.68, 12.006], [5.747, 6.627, 12.011], [3.122, 10.268, 11.989], [7.052, 10.409, 11.986], [3.794, 5.22, 12.308], [6.483, 4.312, 12.346], [6.33, 1.26, 12.352], [1.318, 0.421, 12.35], [1.178, 8.927, 12.412], [3.898, 8.1, 12.534], [3.817, 0.841, 13.104], [1.257, 4.709, 13.302], [6.398, 8.537, 13.354], [2.543, 2.801, 13.352], [5.105, 10.47, 13.378], [7.694, 6.627, 13.469], [7.607, 2.278, 14.135], [5.151, 3.282, 14.159], [7.736, 11.013, 14.166], [5.081, 6.124, 14.217], [2.569, 7.134, 14.249], [2.474, 10.007, 14.24], [5.713, 0.849, 14.998], [1.926, 0.886, 15.003], [3.17, 4.697, 15.046], [7.048, 4.689, 15.064], [4.48, 8.572, 15.086], [0.592, 8.568, 15.097], [6.393, 10.057, 15.942], [1.251, 6.16, 15.974], [3.834, 2.33, 15.929], [6.388, 7.075, 15.969], [1.254, 3.226, 15.932], [3.818, 10.96, 15.94], [3.82, 6.623, 16.764], [6.389, 2.759, 16.74], [1.263, 10.522, 16.746], [5.105, 4.692, 16.808], [7.676, 0.863, 16.775], [2.537, 8.564, 16.823], [5.112, 9.02, 17.624], [7.667, 5.148, 17.63], [2.535, 1.318, 17.599], [7.676, 8.107, 17.639], [2.543, 4.244, 17.617], [5.12, 0.408, 17.601], [1.891, 6.625, 18.517], [4.466, 2.776, 18.515], [7.043, 10.504, 18.501], [5.742, 6.621, 18.516], [0.611, 2.776, 18.514], [3.189, 10.502, 18.505], [3.824, 8.109, 19.379], [6.398, 4.242, 19.422], [1.27, 0.411, 19.409], [3.812, 5.15, 19.417], [6.388, 1.312, 19.423], [1.255, 9.022, 19.385], [1.254, 4.696, 20.237], [3.832, 0.862, 20.228], [6.397, 8.562, 20.183], [2.543, 2.788, 20.289], [5.114, 10.507, 20.256], [7.67, 6.613, 20.266], [2.534, 7.085, 21.068], [5.094, 3.227, 21.102], [7.686, 10.969, 21.07], [5.122, 6.155, 21.078], [7.696, 2.323, 21.103], [2.542, 10.042, 21.06]]}, "structure_relaxed_in_r2scan": {"lattice_angstrom": [[7.707, 0.0, 0.0], [0.0, 11.561, 0.0], [2.616, -4.733, 35.977]], "species": ["Ge", "Ge", "Ge", "Ge", "Ge", "Ge", "V", "V", "V", "V", "V", "V", "V", "V", "V", "V", "V", "V", "V", "V", "V", "V", "V", "V", "P", "P", "P", "P", "P", "P", "P", "V", "Ga", "Ga", "Ga", "Ga", "Ga", "Ga", "P", "P", "P", "P", "P", "P", "Ga", "Ga", "Ga", "Ga", "Ga", "Ga", "P", "P", "P", "P", "P", "P", "Ga", "Ga", "Ga", "Ga", "Ga", "Ga", "P", "P", "P", "P", "P", "P", "Ga", "Ga", "Ga", "Ga", "Ga", "Ga", "P", "P", "P", "P", "P", "P", "Ga", "Ga", "Ga", "Ga", "Ga", "Ga", "P", "P", "P", "P", "P", "P", "Ga", "Ga", "Ga", "Ga", "Ga", "Ga", "P", "P", "P", "P", "P", "P", "Ga", "Ga", "Ga", "Ga", "Ga", "Ga", "P", "P", "P", "P", "P", "P", "Ga", "Ga", "Ga", "Ga", "Ga", "V", "P", "P", "P", "P", "P", "P", "V", "V", "V", "V", "V", "V", "V", "V", "V", "V", "V", "V", "V", "V", "V", "V", "V", "V", "Ge", "Ge", "Ge", "Ge", "Ge", "Ge", "V", "V", "V", "V", "V", "V", "V", "V", "V", "V", "V", "V", "V", "V", "V", "V", "V", "V", "Ge", "Ge", "Ge", "Ge", "Ge", "Ge", "V", "V", "V", "V", "V", "V", "V", "V", "V", "V", "V", "V", "V", "V", "V", "V", "V", "V"], "cartesian_positions_angstrom": [[1.835, 1.71, -14.078], [5.687, 1.763, -14.071], [6.991, 5.589, -14.023], [4.398, 9.397, -14.015], [3.153, 5.643, -14.016], [0.565, 9.469, -13.999], [3.673, 3.204, -13.283], [6.256, 10.892, -13.216], [3.834, 0.274, -13.247], [1.261, 4.141, -13.231], [6.412, 8.008, -13.147], [1.153, 7.04, -13.108], [6.321, 3.658, -12.34], [1.205, 11.399, -12.32], [7.617, 1.754, -12.357], [3.784, 7.499, -12.195], [2.502, 9.493, -12.245], [5.092, 5.564, -12.209], [2.477, 5.113, -11.441], [5.104, 1.363, -11.353], [2.39, 2.104, -11.342], [4.98, 9.874, -11.319], [-0.01, 9.195, -11.231], [7.624, 5.974, -11.118], [4.299, 3.524, -11.089], [6.902, 11.443, -11.033], [0.586, 3.644, -11.019], [5.856, 7.647, -10.931], [3.21, 11.464, -11.0], [1.745, 7.621, -10.921], [4.002, 6.064, -9.989], [3.823, 8.358, -9.736], [1.123, 9.664, -8.899], [5.599, 1.822, -8.918], [6.046, 9.699, -8.883], [6.201, 5.736, -8.878], [1.451, 5.748, -8.887], [2.018, 1.955, -8.874], [1.956, 7.741, -7.602], [5.784, 7.693, -7.525], [1.857, 11.533, -7.556], [5.809, 3.79, -7.548], [5.812, 11.544, -7.432], [1.898, 3.866, -7.466], [3.822, -0.026, -6.158], [3.87, 3.866, -6.155], [3.86, 7.709, -6.145], [0.01, 0.02, -6.094], [-0.016, 3.827, -6.117], [0.017, 7.734, -6.141], [3.854, 1.927, -4.769], [3.854, 5.781, -4.769], [3.854, 9.634, -4.769], [0.0, 1.927, -4.769], [0.0, 5.781, -4.769], [0.0, 9.634, -4.769], [5.781, 9.634, -3.406], [5.781, 1.927, -3.406], [5.781, 5.781, -3.406], [1.927, 9.634, -3.406], [1.927, 1.927, -3.406], [1.927, 5.781, -3.406], [5.781, 0.0, -2.044], [5.781, 3.854, -2.044], [5.781, 7.708, -2.044], [1.927, 0.0, -2.044], [1.927, 3.854, -2.044], [1.927, 7.708, -2.044], [0.0, 7.708, -0.681], [0.0, 0.0, -0.681], [0.0, 3.854, -0.681], [3.854, 7.708, -0.681], [3.854, 0.0, -0.681], [3.854, 3.854, -0.681], [0.0, 9.634, 0.681], [0.0, 1.927, 0.681], [0.0, 5.781, 0.681], [3.854, 9.634, 0.681], [3.854, 1.927, 0.681], [3.854, 5.781, 0.681], [1.927, 5.781, 2.044], [1.927, 9.634, 2.044], [1.927, 1.927, 2.044], [5.781, 5.781, 2.044], [5.781, 9.634, 2.044], [5.781, 1.927, 2.044], [1.927, 7.708, 3.406], [1.927, 0.0, 3.406], [1.927, 3.854, 3.406], [5.781, 7.708, 3.406], [5.781, 0.0, 3.406], [5.781, 3.854, 3.406], [3.854, 3.854, 4.769], [3.854, 7.708, 4.769], [3.854, 0.0, 4.769], [7.708, 3.854, 4.769], [7.708, 7.708, 4.769], [7.708, 0.0, 4.769], [3.887, 5.799, 6.122], [3.826, 9.617, 6.204], [3.829, 1.926, 6.118], [7.736, 5.785, 6.068], [7.704, 9.642, 6.206], [7.7, 1.911, 6.111], [5.765, 1.938, 7.441], [1.928, 5.834, 7.434], [1.9, 1.909, 7.479], [5.854, 5.831, 7.445], [5.759, 9.519, 7.587], [1.909, 9.542, 7.65], [5.93, 3.865, 8.75], [1.979, 3.863, 8.753], [5.654, 0.047, 8.869], [1.982, 0.074, 8.985], [1.733, 7.587, 9.024], [5.915, 7.609, 9.005], [3.967, 4.328, 9.894], [3.831, 7.016, 10.001], [0.163, 4.542, 10.06], [7.611, 0.267, 10.056], [3.93, 0.478, 10.512], [7.667, 7.073, 10.804], [4.502, 2.881, 11.916], [0.583, 2.736, 11.925], [1.916, 6.695, 12.02], [5.734, 6.615, 12.017], [3.148, 10.291, 12.016], [7.071, 10.406, 11.989], [3.769, 5.198, 12.293], [6.487, 4.33, 12.32], [6.32, 1.254, 12.32], [1.355, 0.418, 12.278], [1.201, 8.936, 12.418], [3.895, 8.118, 12.514], [3.812, 0.854, 13.205], [1.248, 4.729, 13.292], [6.394, 8.53, 13.341], [2.522, 2.792, 13.33], [5.128, 10.486, 13.381], [7.68, 6.622, 13.463], [7.605, 2.294, 14.135], [5.163, 3.275, 14.152], [7.758, 11.002, 14.164], [5.056, 6.143, 14.212], [2.592, 7.139, 14.241], [2.465, 10.022, 14.235], [5.741, 0.848, 15.021], [1.911, 0.896, 15.031], [3.168, 4.692, 15.039], [7.034, 4.706, 15.062], [4.479, 8.586, 15.084], [0.6, 8.559, 15.085], [6.396, 10.042, 15.92], [1.248, 6.163, 15.947], [3.828, 2.332, 15.905], [6.396, 7.093, 15.951], [1.256, 3.246, 15.916], [3.832, 10.974, 15.923], [3.82, 6.625, 16.727], [6.391, 2.769, 16.701], [1.252, 10.516, 16.703], [5.099, 4.7, 16.786], [7.682, 0.872, 16.767], [2.544, 8.567, 16.793], [5.115, 9.015, 17.619], [7.672, 5.151, 17.63], [2.543, 1.318, 17.608], [7.673, 8.124, 17.625], [2.543, 4.256, 17.617], [5.114, 0.422, 17.599], [1.886, 6.636, 18.502], [4.469, 2.784, 18.498], [7.038, 10.511, 18.481], [5.739, 6.628, 18.496], [0.615, 2.784, 18.497], [3.186, 10.502, 18.482], [3.812, 8.117, 19.353], [6.393, 4.257, 19.379], [1.265, 0.417, 19.371], [3.81, 5.144, 19.383], [6.396, 1.312, 19.384], [1.25, 9.027, 19.363], [1.254, 4.708, 20.23], [3.824, 0.866, 20.204], [6.38, 8.574, 20.168], [2.549, 2.786, 20.292], [5.116, 10.507, 20.254], [7.66, 6.624, 20.272], [2.529, 7.112, 21.06], [5.083, 3.261, 21.082], [7.686, 10.988, 21.048], [5.094, 6.156, 21.062], [7.697, 2.316, 21.078], [2.525, 10.024, 21.038]]}}], "notes_on_the_results": {"notes": ["in cell 1 the two interfaces together are rich in the semiconductor's anions, as the search could choose among a face's endings and add atoms; a real contact with fewer to draw on could have another barrier", "the chemical potentials given are in the middle of the range that the two crystals allow; the search could add or remove atoms at those, as if from a reservoir, and the interface energy includes what that gained; had the two crystals been their only source, with pure elements left over, the same cells would give about 0.9 J/m², or less if those elements reacted in turn"]}, "run_times": ["structure search with the learned potential PET-MAD, 2 runs (194 to 265 atoms): 1,266 to 1,810 s each on 16 vCPUs (AMD EPYC).", "r²SCAN relaxation in our DFT code (194 atoms): 385 s on 16 vCPUs (AMD EPYC).", "r²SCAN single point in our DFT code (194 atoms): 943 s on 16 vCPUs (AMD EPYC)."]}